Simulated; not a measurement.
{"formula": "MgCdTe2", "space_group": "R3m", "property": "Seebeck coefficient against doping and temperature", "of": {"carriers": "holes"}, "method": {"name": "Boltzmann equation at a constant relaxation time, on HSE06's bands with spin–orbit coupling, as our own script fitted them to its levels and r²SCAN's", "program": "The DFT code and BoltzTraP2 26.3.1"}, "notes": ["BoltzTraP2 interpolated the bands from 129 k-points that symmetry leaves distinct, and misses further points near the edges by about 1 meV.", "Each mass is that of one parabolic band with as many holes and the same conductivity or Seebeck coefficient.", "The values without an axis are for grains of all orientations side by side.", "While one sign of carrier conducts, the coefficient depends on how the relaxation time changes with energy, and not on its length. The second set of values has scattering in proportion to the density of states, which in doped crystals missed measurements by more, nearly always falling short, and sometimes had the wrong sign.", "Doping only moves the Fermi level in the static crystal's bands, which is crude at 10²¹ per cm³. Phonon drag and polarons are left out, and whether the crystal can be so doped or so heated isn't calculated.", "The remaining notes are on the crystal's structure and ground state.", "The gap in r²SCAN+rVV10 is typically 20 to 30% too narrow, by our tests.", "With spin–orbit coupling a gap in r²SCAN+rVV10 is usually too narrow, so it needn't be nearer the real one than the gap without."], "caution": "Some of these results are doubtful; see the notes after them.", "structure": {"cell": {"a": 4.585, "c": 22.399}, "sites": [["Mg", "3a", 0, 0, 0], ["Cd", "3a", 0, 0, 0.4986], ["Te", "3a", 0, 0, 0.3725], ["Te", "3a", 0, 0, 0.8755]], "relaxed_in": "r²SCAN+rVV10", "starting_structure": "a calculated one from the Alexandria database"}, "values": {"net_doping_per_cm3": [1e+18, 1e+19, 1e+20, 1e+21], "seebeck_coefficient_microvolt_per_K": {"300 K": [440, 255, 123, 32], "600 K": [574, 379, 201, 65], "900 K": [640, 442, 253, 96]}, "seebeck_coefficient_with_scattering_by_density_of_states_microvolt_per_K": {"300 K": [342, 159, 58, 14], "600 K": [472, 279, 122, 32], "900 K": [550, 354, 175, 49]}, "seebeck_coefficient_by_axis_microvolt_per_K": {"a": {"300 K": [432, 247, 118, 31], "600 K": [567, 372, 196, 62], "900 K": [634, 437, 248, 92]}, "c": {"300 K": [503, 313, 146, 38], "600 K": [609, 412, 220, 75], "900 K": [664, 466, 271, 109]}}, "conductivity_over_relaxation_time_1e18_per_ohm_m_s": {"300 K": [0.052, 0.49, 4.1, 32], "600 K": [0.042, 0.41, 3.9, 31], "900 K": [0.037, 0.37, 3.6, 30]}, "conductivity_over_relaxation_time_by_axis_1e18_per_ohm_m_s": {"a": {"300 K": [0.069, 0.65, 5.1, 37], "600 K": [0.052, 0.52, 4.7, 36], "900 K": [0.045, 0.45, 4.3, 35]}, "c": {"300 K": [0.017, 0.18, 2.2, 21], "600 K": [0.021, 0.21, 2.2, 21], "900 K": [0.021, 0.21, 2.1, 20]}}, "fermi_level_below_the_valence_band_top_eV": {"300 K": [-0.06, 0.0, 0.09, 0.33], "600 K": [-0.2, -0.08, 0.06, 0.32], "900 K": [-0.36, -0.18, 0.01, 0.3]}, "conductivity_mass_in_electron_masses": {"300 K": [0.54, 0.58, 0.69, 0.89], "600 K": [0.68, 0.68, 0.73, 0.91], "900 K": [0.75, 0.76, 0.78, 0.95]}, "seebeck_mass_in_electron_masses": {"300 K": [0.66, 0.71, 1.0, 1.1], "600 K": [0.93, 0.95, 1.0, 1.1], "900 K": [1.0, 1.0, 1.1, 1.1]}, "highest_power_factor_over_relaxation_time_1e10_W_per_m_K2_s": {"300 K": 6.5, "600 K": 18, "900 K": 30}, "doping_at_that_power_factor_per_cm3": {"300 K": 2e+20, "600 K": 3e+20, "900 K": 4e+20}, "seebeck_coefficient_at_that_power_factor_microvolt_per_K": {"300 K": 95, "600 K": 135, "900 K": 146}, "with_a_coefficient_of_at_least_100_microvolt_per_K": {"highest_power_factor_over_relaxation_time_1e10_W_per_m_K2_s": {"300 K": 6.5}, "doping_at_that_power_factor_per_cm3": {"300 K": 2e+20}, "seebeck_coefficient_at_that_power_factor_microvolt_per_K": {"300 K": 102}}, "gap_of_these_bands_eV": 1.94}, "ground_state": {"method": "r²SCAN+rVV10", "program": "dft", "energy_above_hull_meV_per_atom": 2, "magnetic_order": "none"}, "notes_on_the_results": {"notes": ["The bands are r²SCAN's, corrected by a fit to HSE06's own levels at 56 k-points. Near the edges the fit misses a point that is left out of it by about 1 meV, on average.", "The bands have a gap of 1.94 eV, against a gap of 1.64 eV in r²SCAN with spin–orbit coupling.", "Within 0.3 eV of their top, the valence bands have maxima at Γ (one valley) and at Γ (one valley, 0.08 eV lower).", "The highest power factor is sought among the dopings of 10¹⁷ to 10²¹ per cm³ that give the coefficient the carriers' own sign, and leave the Fermi level within 0.5 eV of the gap. At 300 K its coefficient is under 100 μV/K in size, so the carriers' own conduction of heat would leave a poor thermoelectric."], "on_the_method": {"known_error": "In our only tests with gaps over 1 eV in r²SCAN, on three oxides and TiCoSb, whose gaps reach 2.2 eV, it fell short of all 14 measured coefficients, typically by a third."}}, "run_times": {"this_property": ["r²SCAN single point, 2 runs (4 atoms): 4 s (64 k-points) and 8 s (256 k-points) on 4 vCPUs (AMD EPYC).", "r²SCAN single point with band energies, 2 runs (4 atoms, 64 k-points): 5 s (bands at 3 k-points) and 11 s (bands at 68 k-points) on 4 vCPUs (AMD EPYC).", "r²SCAN+SOC single point with band energies, 5 runs (4 atoms, 64 k-points): from 9 s (bands at 16 k-points) to 21 s (bands at 40 k-points) on 4 vCPUs (AMD EPYC), summing to 76 s.", "Gaussian-process model of a hybrid's correction to the bands, 3 runs: 1 s each on 4 vCPUs, summing to 3 s.", "HSE06+SOC single point with band energies, 2 runs (4 atoms, 32 k-points, light settings): 74 s (bands at 20 k-points) and 76 s (bands at 28 k-points) on 16 vCPUs (AMD EPYC).", "BoltzTraP2, band interpolation and Boltzmann transport (4 atoms, 12 bands, 129 irreducible k-points): 8 s on 4 vCPUs (AMD EPYC).", "BoltzTraP2, band interpolation and search for valleys (4 atoms, 12 bands, 129 irreducible k-points): 7 s on 4 vCPUs (AMD EPYC).", "Together these used 48 vCPU-minutes."]}}